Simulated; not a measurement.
{"formula": "Rb2S", "space_group": "Fm-3m", "property": "relaxed structure and ground state", "method": {"name": "PBEsol", "program": "VASP 6.6.1", "in_general": "The crystal is relaxed with density functional theory in VASP, a plane-wave PAW code, using PBEsol, a GGA functional, with spin. DFT starts from a learned potential's guess (PET-MAD or PET-OMat) where that lies near the starting structure, and from the starting structure too where the guess goes far. A few collinear magnetic orders are tried wherever a moment survives, and the relaxation keeps the starting symmetry unless such an order lowers it. All this is at 0 K, for perfectly ordered crystals, without zero-point energy, spin–orbit coupling, a Hubbard U or long-range dispersion forces. VASP gives the energies, forces and stresses, and our own optimiser moves the atoms and the cell, with the stress corrected for the finite cutoff."}, "values": {"volume_Å3_per_atom": 37.68, "density_g_per_cm3": 2.98, "formation_energy_eV_per_atom": -1.028, "band_gap_eV": 2.0, "least_direct_gap_eV": 2.43, "magnetic_order": "none"}, "structure": {"cell": {"a": 7.676}, "sites": [["Rb", "8c", 0.25, 0.25, 0.25], ["S", "4a", 0, 0, 0]], "relaxed_in": "PBEsol", "starting_structure": "a measured one from the Crystallography Open Database", "before_relaxation": {"space_group": "Fm-3m", "cell": {"a": 7.65}, "sites": [["Rb", "8c", 0.25, 0.25, 0.25], ["S", "4a", 0, 0, 0]]}}, "measured": ["Measured at an unlisted temperature: a = 7.650 Å (Wyckoff, Crystal Structures, volume 1, 1963; COD 9009068). The relaxed volume is 1.0% larger."], "notes_on_the_results": {"notes": ["Relaxed Rb₂S: space group Fm-3m, 3 atoms in the primitive cell, 37.68 Å³ per atom, 2.98 g/cm³", "Neighbours: Rb has 4 S at 3.32 Å [RbS₄ tetrahedron]. S has 8 Rb at 3.32 Å [SRb₈ cube]. The shortest Rb–Rb distance is 3.84 Å.", "Formation energy: −1.028 eV per atom, from bcc Rb (space group Im-3m) and orthorhombic S₈ (space group Fddd).", "Magnetism: no moments survive from a start with parallel spins.", "Band gap (PBEsol): 2.00 eV, indirect, from X to Γ. The least direct gap is 2.43 eV, at Γ."]}, "run_times": {"this_calculation": ["VASP, PBEsol single point (3 atoms, 4×4×4 k-mesh, spin-polarised, light settings): 12 s on 16 vCPUs (AMD EPYC).", "The learned potential PET-OMat, finite-difference Hessian to precondition DFT's relaxation, 2 runs (3 atoms): 7 s each on 4 vCPUs (Intel Xeon).", "VASP, PBEsol relaxation, 2 runs (3 atoms, 3 steps): 30 s (4×4×4 k-mesh) and 38 s (6×6×6 k-mesh) on 16 vCPUs (AMD EPYC).", "VASP, PBEsol single point with band energies (3 atoms, 5×5×5 k-mesh, bands at 34 k-points): 20 s on 16 vCPUs (Intel Xeon).", "Together these used 28 vCPU-minutes."]}}